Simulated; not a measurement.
{"fragment": "RhCp(CO)2", "formula": "RhC7H5O2", "abbreviations": {"Cp": "cyclopentadienyl, C5H5"}, "face": "RhAl(110)", "about": "Part of a network of reactions for the thermal atomic layer deposition of RhAl on itself. The slab was cut from the crystal at rev-vdW-DF2's lattice (a = 2.990 Å), and is 6.4 Å thick, with its lowest 50% of atoms held and Al and Rh outermost. In rev-vdW-DF2 it had the lowest surface energy of 8 endings of 5 low-index faces that aren't polar, each in its smallest cell, at chemical potentials midway between those of the film's equilibria with its two neighbouring solids. In rev-vdW-DF2's tests of this slab with Cl, CO and an adatom, a finer k-mesh than the energies' moved an energy of adsorption by up to 0.04 eV (2.3%), a wider cell (where the site was the same) by 0.009 eV (0.5%), and more held layers by 0.06 eV (3.7%), where the percentages are of those energies' mean size.", "method": "Plane-wave PAW DFT. rev-vdW-DF2 made the structures and vibrations, from starts that learned potentials proposed, and r²SCAN+rVV10, optB88-vdW and RPBE are single points on those structures. optB88-vdW is close kin to rev-vdW-DF2, so their agreement shows little, and RPBE has no dispersion, so it binds large fragments too weakly. A star marks what is adsorbed. Each fragment is alone in its cell on a clean face, where a film that grows is crowded and rough. Energies are electronic, with no zero-point energy unless they say so. The slab is Al56Rh56, with its lowest 56 atoms held, in a cell of 1.77 nm² by 25 Å, with a dipole correction. Its k-mesh is 2×2 shifted for structures and 2×2 shifted for energies, which are extrapolated from a Gaussian smearing of 0.2 eV. Each energy had a search for lower electronic states. rev-vdW-DF2's also tested for a magnet, and the other methods have spin only where it found one. Free molecules and solids were relaxed in rev-vdW-DF2 too, in cells and meshes of their own, and each method has one cutoff for them and the slab. Atoms count as bonded within 1.22 times the sum of their covalent radii plus 0.1 Å, and hollows of different stacking aren't told apart. Wavenumbers are with the slab held still, so by the reduced mass the stretch of a bond to one of its atoms is too low, by up to about half where that atom is much the lighter.", "search": "The learned potential PET-MAD relaxed 112 starts, which were made by bringing the free molecule down onto the face, and as that could put its centre on the slab, 72 more that were docked. It then tried 96 changes to the lowest. Another learned potential relaxed 144 more starts. DFT relaxed 4 of the proposed structures.", "known_errors": ["Against 9 binding energies of H, O and small molecules on Ru, Rh and Ir, derived from measurements, the mean absolute error was 0.33 eV (29% of the mean size) in rev-vdW-DF2, 0.49 (43%) in r²SCAN+rVV10, 0.33 (29%) in optB88-vdW and 0.29 (25%) in RPBE. In rev-vdW-DF2, all of them were too strong. RPBE's error is mostly that of NH₃ and two alkanes, which it binds too weakly or not at all. In rev-vdW-DF2, 7 differences between them of over 0.2 eV (0.61 on average) were 25% off, and 100% had the right sign. So rev-vdW-DF2 missed our pass mark (0.2 eV and 25%, with differences under 50% off and 85% right in sign). Trends between faces are barely tested. No measured case had a halogen, a precursor or a large ligand, or was on Mo or a compound.", "In all 26 whole reactions that were checked against tabulated enthalpies (of metal halides, carbonyls and RuO₄), all four methods put the way from the gaseous precursor to the film too far uphill, by a mean 1.6 to 1.9 eV a molecule (47% to 57% of the mean size). Their spread doesn't show this error, and how it's shared among the steps is unknown.", "A random 75 early fragments were searched again, about three times as hard and from another seed. In rev-vdW-DF2 that found a state over 0.1 eV lower (3% of a mean formation energy) in 6 of them, by at most 0.8 eV. The larger ones among them had had about 50 to 65 starts on PET-MAD, where later ones have 112."], "first_starts_that_became_something_else_on_PET-MAD": {"RhCp(CO)* + CO*": 5}, "adsorption_energy_eV": {"reaction": "RhCp(CO)2(g) → RhCp(CO)2*", "rev-vdW-DF2": -2.64, "r²SCAN+rVV10": -2.98, "optB88-vdW": -2.59, "RPBE": -1.05, "range": "1.93 eV, 83% of their mean size (0.39 eV without RPBE)", "signs": "agree"}, "formation_energy_eV": {"reaction": "Rh(solid) + 7 CH4(g) + 2 H2O(g) → RhCp(CO)2* + 13.5 H2(g)", "rev-vdW-DF2": 7.52, "r²SCAN+rVV10": 8.46, "optB88-vdW": 7.39, "RPBE": 9.54, "range": "2.15 eV, 26% of their mean size (1.07 eV without RPBE)", "signs": "agree"}, "desorption": {"about": "Whole, by detailed balance with an ideal gas, assuming that every collision sticks with no barrier, on 15 sites a nm². It may react sooner. The adsorbate's atoms vibrate harmonically on a rigid slab, with imaginary modes and those under 50 cm⁻¹ raised to that, which understates the entropy of what is loosely bound.", "°C": [200, 300, 400], "rev-vdW-DF2_zero_point_change_on_adsorbing_eV": -0.01, "free_energy_of_adsorption_at_10_Pa_eV": {"rev-vdW-DF2": [-1.2, -0.9, -0.61], "r²SCAN+rVV10": [-1.54, -1.24, -0.95], "optB88-vdW": [-1.14, -0.85, -0.56], "RPBE": [0.4, 0.69, 0.98]}, "log10_rate_constant_per_s": {"rev-vdW-DF2": [-9.0, -4.2, -0.9], "r²SCAN+rVV10": [-12.6, -7.2, -3.5], "optB88-vdW": [-8.5, -3.8, -0.5], "RPBE": [8.0, 9.8, 11.0], "range": [20.6, 17.0, 14.5], "range_without_RPBE": [4.1, 3.4, 3.0]}}, "in_rev-vdW-DF2": {"bonded": "Rh to 1 Al and 2 Rh; C to 1 Rh (×2)", "bonds_to_the_slab_Å": {"Rh1–Al(s)": [2.56], "Rh1–Rh(s)": [2.81, 2.82], "C12–Rh(s)": [2.0], "C14–Rh(s)": [2.0]}, "own_bonds_Å": {"Rh1–C2": 2.25, "Rh1–C4": 2.26, "C2–C4": 1.43, "Rh1–C6": 2.25, "C4–C6": 1.42, "Rh1–C8": 2.33, "C6–C8": 1.44, "Rh1–C10": 2.34, "C2–C10": 1.44, "C8–C10": 1.41, "Rh1–C12": 2.05, "C12–O13": 1.19, "Rh1–C14": 2.05, "C14–O15": 1.19}, "bader_charge_e": -0.61, "bader_charges_e": {"Rh1": 0.1, "C2": -0.09, "C4": -0.07, "C6": -0.08, "C8": -0.09, "C10": -0.09, "C12": 0.78, "O13": -1.12, "C14": 0.77, "O15": -1.12}, "work_function_eV": {"clean": 5.02, "with_it": 4.63}, "d_band_centre_of_the_bonded_atoms_when_clean_eV": -1.62, "largest_move_of_a_slab_atom_Å": 0.19, "wavenumbers_cm-1": "52 55 59 69 85 109 121 142 221 225 266 287 314 360 384 405 466 466 528 556 586 778 790 805 813 843 894 902 983 1004 1038 1040 1104 1245 1322 1329 1392 1420 1758 1775 3096 3109 3138 3143 3161", "poses_and_their_eV_above_it_on_the_structures_mesh": [["Rh to 1 Al and 2 Rh; C to 1 Rh (×2)", 0.0], ["Rh to 1 Al and 2 Rh; C to 1 Rh (×4); C to 1 Al and 1 Rh", 0.04], ["Rh to 1 Al and 2 Rh; C to 1 Rh; C to 1 Al and 1 Rh; O to 1 Al", 0.29]], "structure_Å": "Rh1 0.00 0.00 2.20; C2 -1.50 0.08 3.88; H3 -2.23 -0.71 4.01; C4 -0.19 0.10 4.45; H5 0.26 -0.68 5.07; C6 0.45 1.29 3.99; H7 1.47 1.59 4.22; C8 -0.50 2.04 3.21; H9 -0.31 3.01 2.74; C10 -1.70 1.30 3.15; H11 -2.61 1.59 2.62; C12 -0.35 -2.00 1.96; O13 -0.41 -2.87 2.76; C14 2.00 -0.36 1.95; O15 2.84 -0.61 2.76; Al(s) -0.73 1.03 -0.02; Rh(s) 1.77 0.06 0.01; Rh(s) -0.65 -1.65 0.01"}, "run_times": ["a search for a fragment's poses with the learned potential PET-MAD (127 atoms): 1,588 s on 16 vCPUs (Intel Xeon).", "relaxations with a learned potential, and not DFT (127 atoms): 35 s on one shared H100.", "rev-vdW-DF2 relaxation of a slab, 5 runs (112 to 127 atoms): 67 to 724 s each on 16 vCPUs (AMD EPYC, Intel Xeon).", "rev-vdW-DF2 single point on a slab, with a search for lower electronic states, 4 runs (112 to 127 atoms): 44 to 650 s each on 16 vCPUs (AMD EPYC, Intel Xeon).", "r²SCAN+rVV10 single point on a slab, with a search for lower electronic states, 2 runs (112 to 127 atoms): 173 to 207 s each on 16 vCPUs (AMD EPYC).", "optB88-vdW single point on a slab, with a search for lower electronic states, 2 runs (112 to 127 atoms): 57 to 58 s each on 16 vCPUs (AMD EPYC).", "RPBE single point on a slab, with a search for lower electronic states, 2 runs (112 to 127 atoms): 45 s each on 16 vCPUs (AMD EPYC).", "rev-vdW-DF2 force constants of an adsorbate by finite differences in the DFT code, 3 runs (127 atoms): 816 to 2,113 s each on 16 vCPUs (AMD EPYC, Intel Xeon)."]}